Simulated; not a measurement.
{"formula": "Ir2Ga13", "space_group": "P-1", "property": "electric field gradients and quadrupole couplings", "method": {"name": "r²SCAN", "program": "dft", "known_error": "These runs use's own PAW data, which differ from the ground state's."}, "notes": ["The gradients are for atoms at rest. Vzz is the tensor's principal value of largest size. A coupling is the size of eQVzz/h, for the isotope's tabulated quadrupole moment Q (Stone, IAEA, INDC(NDS)-0833, 2021). A site's number counts its element's sites in the structure's order.", "Spin–orbit coupling is left out, which can move the gradients at and beside Ir. In our tests it moved some heavy elements' by next to nothing, and Bi's in Bi₂Se₃ by over half."], "caution": "Some of these results are doubtful; see the notes after them.", "structure": {"cell": {"a": 5.301, "b": 6.611, "c": 7.811, "alpha": 75.69, "beta": 82.16, "gamma": 89.42}, "sites": [["Ir", "2i", 0.2029, 0.0867, 0.6869], ["Ga", "1a", 0, 0, 0], ["Ga", "2i", 0.0385, 0.2059, 0.3877], ["Ga", "2i", 0.2597, 0.7714, 0.271], ["Ga", "2i", 0.2311, 0.4654, 0.0944], ["Ga", "2i", 0.249, 0.437, 0.7517], ["Ga", "2i", 0.4597, 0.7816, 0.5775], ["Ga", "2i", 0.4578, 0.849, 0.9108]], "relaxed_in": "r²SCAN", "starting_structure": "a calculated one from the Alexandria database"}, "values": {"sites": {"Ir": {"Vzz_1e21_V_per_m2": 14.0, "asymmetry": 0.54, "Vzz_axis": "at 84° to its shortest bond (to Ga)", "isotope": "191Ir", "quadrupole_coupling_size_MHz": 277, "highest_NQR_line_MHz": 145}, "Ga1": {"Vzz_1e21_V_per_m2": -21.5, "asymmetry": 0.52, "isotope": "69Ga", "quadrupole_coupling_size_MHz": 88.9, "highest_NQR_line_MHz": 46.4}, "Ga2": {"Vzz_1e21_V_per_m2": 9.89, "asymmetry": 0.77, "isotope": "69Ga", "quadrupole_coupling_size_MHz": 40.9, "highest_NQR_line_MHz": 22.4}, "Ga3": {"Vzz_1e21_V_per_m2": 6.86, "asymmetry": 0.81, "isotope": "69Ga", "quadrupole_coupling_size_MHz": 28.4, "highest_NQR_line_MHz": 15.7}, "Ga4": {"Vzz_1e21_V_per_m2": 6.58, "asymmetry": 0.69, "isotope": "69Ga", "quadrupole_coupling_size_MHz": 27.2, "highest_NQR_line_MHz": 14.7}, "Ga5": {"Vzz_1e21_V_per_m2": -11.4, "asymmetry": 0.59, "isotope": "69Ga", "quadrupole_coupling_size_MHz": 47.2, "highest_NQR_line_MHz": 24.9}, "Ga6": {"Vzz_1e21_V_per_m2": -8.23, "asymmetry": 0.99, "isotope": "69Ga", "quadrupole_coupling_size_MHz": 34.0, "highest_NQR_line_MHz": 19.6}, "Ga7": {"Vzz_1e21_V_per_m2": 6.12, "asymmetry": 0.95, "isotope": "69Ga", "quadrupole_coupling_size_MHz": 25.3, "highest_NQR_line_MHz": 14.4}}}, "ground_state": {"method": "r²SCAN", "program": "dft", "energy_above_hull_meV_per_atom": 92, "magnetic_order": "none"}, "notes_on_the_results": {"notes": ["By Löwdin's projections in the DFT code, Ir's d orbitals hold 8.10 electrons, and dxy + dx²−y² − (dxz + dyz)/2 − dz² is 0.00, with z along the axis of Vzz. These counts move charge from anions to cations, so they compare only between sites with like neighbours, and to about 0.03 electron. A positive imbalance makes Vzz more positive, but uneven p orbitals, which aren't counted, often outweigh it.", "The gradient at Ir is less sure than the known error says.", "At Ga1, Ga2, Ga3, Ga4, Ga5, Ga6 and Ga7, a coarser mesh of k-points may change the gradient by up to a quarter, or by 0.04 × 10²¹ V/m² where it is small.", "Where the asymmetry is near 1, Vzz's sign and axis say little.", "The remaining notes are on the crystal's structure and ground state.", "Started from a learned potential's guess instead, DFT relaxes the crystal into another form, with space group P-1 and 17.79 Å³ per atom, which is 15 meV per atom lower, and which the energy above the hull doesn't count."]}, "run_times": {"this_property": ["r²SCAN single point with electric field gradients (15 atoms, 700 k-points): 82 s on 16 vCPUs (Intel Xeon).", "r²SCAN single point with electric field gradients on a coarser k-mesh as a check (15 atoms, 360 k-points): 36 s on 16 vCPUs (Intel Xeon).", "r²SCAN single point (15 atoms, 360 k-points): 80 s on 16 vCPUs (Intel Xeon).", "Together these used 53 vCPU-minutes."]}}